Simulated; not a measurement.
{"formula": "BaSrZn2SnSi", "space_group": "P3m1", "property": "relaxed structure and formation energy", "method": {"name": "r²SCAN", "program": "dft", "known_error": "On alloys and other crystals with few anions or none in our tests, it missed measured formation enthalpies by 0.05 eV per atom and volumes by 1.5% on average. Its competing phases and elements may have used any of our builds. Put on one zero, their energies agreed within 0.13 meV per atom in nine of ten, but about one magnetic run in fifty ended in another state."}, "notes": ["A learned potential took the relaxation's first steps, and DFT finished it. No distortion of lower symmetry was looked for, except any that an order of spins or orbitals brings, so the crystal may be unstable against one.", "The values with spin–orbit coupling rest on a further run, with no atom moved. All the others leave it out.", "The hull is built from a list of measured and predicted phases of these elements, in the same method. Most of those were relaxed by a learned potential and then loosely by DFT, which in a few left the potential's cell as it was.", "The states at the Fermi level are averaged over about 0.1 eV.", "A label such as Zn1 counts that element's sites, in the structure's order.", "Our list of phases has no other structure of this formula, so none was compared.", "r²SCAN puts grey tin, the reference for Sn, about 0.1 eV per atom too far below white tin, the metal (against the real difference in Mehl et al., arXiv:2010.07168). So a metal's formation energy can be about 0.1 eV too high for each Sn atom, as our fit to measured intermetallics also finds, with a wide scatter. That changes its energy above the hull only where elemental Sn is a competing phase."], "values": {"formation_energy_eV_per_atom": -0.535, "energy_above_hull_meV_per_atom": 43, "cohesive_energy_eV_per_atom": 2.99, "band_gap_eV": 0.0, "states_at_fermi_level_per_eV_per_atom": 0.23, "unenhanced_sommerfeld_coefficient_mJ_per_K2_per_mol_of_atoms": 0.55, "density_g_per_cm3": 5.02, "volume_Å3_per_atom": 27.71, "magnetic_order": "none", "formation_energy_with_spin_orbit_eV_per_atom": -0.536, "band_gap_with_spin_orbit_eV": 0.0, "states_at_fermi_level_with_spin_orbit_per_eV_per_atom": 0.23, "dimensions_of_bonding": 3, "is_polar": true, "nearest_neighbours_Å": {"Zn–Si": 2.59, "Zn–Sn": 2.59, "Sr–Zn": 3.37, "Ba–Si": 3.51}, "neighbours": {"Ba": "3 Si at 3.51 Å, 6 Zn (3 at 3.54 and 3 at 3.68 Å) and 3 Sn at 3.66 Å", "Sr": "6 Zn (3 at 3.37 and 3 at 3.50 Å), 3 Si at 3.40 Å and 3 Sn at 3.51 Å", "Zn1": "3 Si at 2.59 Å, 3 Sr at 3.37 Å and 3 Ba at 3.54 Å", "Zn2": "3 Sn at 2.59 Å, 3 Sr at 3.50 Å and 3 Ba at 3.68 Å", "Sn": "3 Zn at 2.59 Å, 3 Sr at 3.51 Å and 3 Ba at 3.66 Å", "Si": "3 Zn at 2.59 Å, 3 Sr at 3.40 Å and 3 Ba at 3.51 Å"}, "lowest_mixture_of_other_formulas": [{"formula": "BaZnSn", "space_group": "P6_3/mmc", "share_of_atoms": 0.5, "formation_energy_eV_per_atom": -0.636, "structure_is_from": "the Materials Project"}, {"formula": "SrZnSi", "space_group": "P6_3/mmc", "share_of_atoms": 0.5, "formation_energy_eV_per_atom": -0.519, "structure_is_from": "the Materials Project"}], "energy_above_that_mixture_meV_per_atom": 43}, "structure": {"cell": {"a": 4.49, "c": 9.525}, "sites": [["Ba", "1a", 0, 0, 0], ["Sr", "1a", 0, 0, 0.4793], ["Zn", "1b", "1/3", "2/3", 0.2529], ["Zn", "1c", "2/3", "1/3", 0.7256], ["Sn", "1b", "1/3", "2/3", 0.7282], ["Si", "1c", "2/3", "1/3", 0.249]], "relaxed_in": "r²SCAN", "before_relaxation": {"source": "a calculated one from the Open Quantum Materials Database", "space_group": "P3m1", "cell": {"a": 4.522, "c": 9.484}, "sites": [["Ba", "1a", 0, 0, 0], ["Sr", "1a", 0, 0, 0.4768], ["Zn", "1b", "1/3", "2/3", 0.2521], ["Zn", "1c", "2/3", "1/3", 0.7241], ["Sn", "1b", "1/3", "2/3", 0.7268], ["Si", "1c", "2/3", "1/3", 0.2488]]}}, "notes_on_the_results": {"notes": ["The formation energy is relative to bcc Ba, fcc Sr (ferromagnetic in r²SCAN, unlike the real metal; the moments lower that metal by about 8 meV per Sr atom), hcp Zn, grey Sn and diamond Si.", "No lower state came from starting with parallel spins.", "Its electrons could fill whole bands, but these overlap the next by at least 0.70 eV."]}, "run_times": {"relaxation_and_ground_state": ["The learned potential PET-MAD, first guess at the structure, which DFT may not use (6 atoms): 13 s on 4 vCPUs (AMD EPYC).", "r²SCAN single point, 5 runs (6 atoms): from 10 s (243 k-points, light settings) to 20 s (576 k-points) on 4 vCPUs (Intel Xeon), summing to 78 s.", "r²SCAN relaxation (6 atoms, 243 k-points, 5 steps): 31 s on 4 vCPUs (Intel Xeon).", "r²SCAN relaxation (6 atoms, 576 k-points, 5 steps): 8 s on 16 vCPUs (AMD EPYC).", "r²SCAN single point with band energies (6 atoms, 300 k-points, bands at 191 k-points): 39 s on 4 vCPUs (Intel Xeon).", "r²SCAN single point with density of states (6 atoms, 144 k-points, 1,152-point k-mesh for the density of states): 34 s on 4 vCPUs (Intel Xeon).", "r²SCAN+SOC single point with density of states (6 atoms, 144 k-points, 1,152-point k-mesh for the density of states): 11 s on 16 vCPUs (AMD EPYC).", "Together these used 18 vCPU-minutes."]}}